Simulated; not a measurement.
{"formula": "La2YC6", "space_group": "C2/m", "property": "optical response and colour of a metal", "method": {"name": "r²SCAN", "program": "dft", "known_error": "In our tests on 21 metals, its reflectance near 633 nm missed the measured one by 4 percentage points in the median, but by 19 to 28 in copper, TiN and AuAl₂, and in an earlier test by 38 in VN."}, "notes": ["The spectrum is that of independent particles, without local fields or spin–orbit coupling. The free electrons' damping isn't calculated, but taken as 0.1 eV. The transitions between bands are smeared by 0.1 eV, and their lifetimes, which would smooth peaks and dips, are left out.", "A reflectance is a flat surface's at normal incidence, and the colour is that of its mirror reflection in daylight. They and ε are means over polarisations. The film is free-standing and has that mean ε, and the sunlight is AM1.5G. The sphere is far smaller than the wavelength, and a value for a range is a mean over photon energy.", "r²SCAN misplaces the f levels of La, so the transitions from or to them are unreliable.", "The lowest plasmon is taken as the first energy at which ε₁ rises through zero with an ε₂ under 2, or under 5 if that zero is sharp. The strongest peak of energy loss can lie far higher."], "structure": {"cell": {"a": 7.567, "b": 3.84, "c": 10.025, "beta": 98.3}, "sites": [["La", "4i", 0.334, 0, 0.3272], ["Y", "2a", 0, 0, 0], ["C", "4i", 0.0654, 0, 0.4651], ["C", "4i", 0.2638, 0, 0.8818], ["C", "4i", 0.4009, 0, 0.8191]], "relaxed_in": "r²SCAN", "starting_structure": "a calculated one from the Materials Project"}, "values": {"unscreened_plasma_energy_of_free_electrons_eV": 5.68, "least_unscreened_plasma_energy_over_polarisations_eV": 5.15, "polarisation_of_plasmon_and_onset": "in the direction in which the crystal conducts best", "lowest_plasmon_eV": 2.87, "interband_onset_eV": null, "width_of_clear_window_above_plasmon_eV": 0.02, "reflectance_percent": {"450 nm": 19, "550 nm": 71, "633 nm": 85, "650 nm": 86}, "permittivity_at_633_nm": {"ε1": -5.6, "ε2": 1.2}, "interband_ε2": {"0.5 eV": 20, "0.75 eV": 6.6, "1 eV": 2.8, "1.25 eV": 1.6, "1.5 eV": 1.1, "2 eV": 0.7, "3 eV": 1.6, "5 eV": 2.2}, "plasmonic_quality_−ε1/ε2_at_633_nm": 4.8, "colour_CIELAB": {"L*": 87, "a*": -2, "b*": 53, "C*": 53}, "sunlight_absorbed_by_an_opaque_piece_percent": 25, "daylight_through_a_10_nm_film_percent": 86, "width_of_hyperbolic_range_eV": 0.0, "absorption_of_a_small_sphere_in_water_um2_per_um3": {"400 to 700 nm": 61, "700 to 1350 nm": 4.3}, "mean_interband_ε2_from_800_to_2500_nm": 4.8}, "ground_state": {"method": "r²SCAN", "program": "dft", "energy_above_hull_meV_per_atom": 28, "magnetic_order": "none"}, "notes_on_the_results": {"notes": ["The free electrons' plasma energy is 5.68 eV (6.6 at 31° from a, 5.2 along b and 5.1 at 39° from c). The plasmon is given for light polarised in the direction in which the crystal conducts best. With the transitions between bands, the lowest plasmon lies at 2.87 eV, where that polarisation's ε₁ rises through zero and ε₂, with the free electrons' part, is 1.1.", "Up to 8 eV, the mean ε₂ of the transitions between bands has a local peak of 1.9 at 3.2 eV. For light polarised in the direction in which the crystal conducts best, the ε₂ of the transitions between bands is already over 1 at 0.3 eV, the lowest energy that is looked at, so no onset is given. But it falls under 1 higher up. Counting only energies below 5 eV, it stays there longest from 1.41 eV, and that stretch ends at 2.89 eV. It stays under 1 from the plasmon up to 2.89 eV, which is a clear window of 0.02 eV, less than the transitions are smeared by.", "At 633 nm, by axis, ε is −8.3 + 1.2i at 31° from a, −4.2 + 1.2i along b and −4.2 + 1.1i at 39° from c. Depending on the polarisation, the reflectance runs from 81 to 91%, a contrast of 11 points by the unrounded values.", "Between 0.5 and 5 eV, a small sphere of it in water absorbs with its most prominent peak at 2.05 eV, where its cross-section for each volume is 149 μm² per μm³ and ε is −3.4 + 0.93i for the polarisation that absorbs most. The sphere's plasmon needs ε₁ near −3.5 and a small ε₂.", "From 2.56 eV to 2.87 eV, ε₁ is negative for one polarisation and positive for another. But to count as hyperbolic it has to be larger in size than ε₂ in both, and no such range is 0.05 eV wide. Within that stretch it comes nearest at 2.76 eV, where ε is −0.73 + 0.76i at 39° from a and 0.98 + 1.1i along b."]}, "run_times": {"this_property": ["r²SCAN single point with independent-particle optics (9 atoms, 484 k-points, 104 bands, k·p interpolation between the k-points): 35 s on 16 vCPUs (AMD EPYC)."]}}